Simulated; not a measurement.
{"formula": "CaHf2WO8", "space_group": "Cmmm", "property": "effective masses", "method": {"name": "r²SCAN without spin–orbit coupling or phonons, as the bare bands' conductivity masses, averaged over each edge's carriers at 300 K", "program": "The DFT code and BoltzTraP2 26.3.1", "known_error": "In our tests against HSE06 with spin–orbit coupling, r²SCAN's mean masses were 8% off for the electrons of 12 semiconductors and 13% off for the holes of nine, which were mostly too light."}, "notes": ["A carrier's mass is the harmonic mean over directions.", "The distance to the next band is the least at one k-point, among the states within 0.1 eV of the edge.", "Spin–orbit coupling on its heavy atoms can change the masses markedly.", "Coordinates of k are in the reciprocal axes of the conventional cell.", "The remaining notes are on the crystal's structure and ground state.", "The gap in r²SCAN is typically 20 to 30% too narrow, by our tests."], "structure": {"cell": {"a": 6.773, "b": 6.878, "c": 6.507}, "sites": [["Ca", "2a", 0, 0, 0], ["Hf", "4l", 0, 0.5, 0.2454], ["W", "2d", 0, 0, 0.5], ["O", "4i", 0, 0.3197, 0], ["O", "4j", 0, 0.2875, 0.5], ["O", "8o", 0.1965, 0, 0.2913]], "relaxed_in": "r²SCAN", "starting_structure": "a calculated one from the Alexandria database"}, "values": {"electron_mass_mₑ": 1.2, "electron_masses_by_direction_mₑ": {"along a": 0.8, "along c": 1.3, "along b": 2.1}, "electron_density_of_states_mass_mₑ": 1.3, "effective_density_of_conduction_states_at_300_K_per_cm3": 3.6e+19, "conduction_bottom_at": "zone-boundary point k = (0, 0, 0.5)", "distance_to_the_next_conduction_band_eV": 0.48, "hole_mass_mₑ": 2.6, "hole_masses_by_direction_mₑ": {"along a": 2.1, "along b": 2.9, "along c": 3.1}, "hole_density_of_states_mass_mₑ": 2.7, "effective_density_of_valence_states_at_300_K_per_cm3": 1.1e+20, "valence_top_at": "Γ", "distance_to_the_next_valence_band_eV": 0.38}, "ground_state": {"method": "r²SCAN", "program": "dft", "energy_above_hull_meV_per_atom": 117, "magnetic_order": "none"}, "run_times": {"this_property": ["r²SCAN single point with band energies (12 atoms, 72 k-points, bands at 75 k-points): 15 s on 4 vCPUs (AMD EPYC).", "r²SCAN single point with band energies, 4 runs (12 atoms, 72 k-points): from 8 s (bands at 320 k-points) to 16 s (bands at 283 k-points) on 16 vCPUs (AMD EPYC), summing to 48 s.", "BoltzTraP2, band interpolation and Boltzmann transport (12 atoms, 5 bands, 506 irreducible k-points): 6 s on 4 vCPUs (AMD EPYC).", "Together these used 14 vCPU-minutes."]}}